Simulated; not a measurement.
{"formula": "TiNiIr", "space_group": "P6_3/mmc", "property": "phonon-limited electrical resistivity", "method": {"name": "Harmonic phonons and their coupling to the electrons by linear response in PBEsol, with spin–orbit coupling, and then the Boltzmann equation, whose result our own script scales to the converged plasma energy", "program": "dft", "known_error": "In our tests on 16 heavy metals it gave 0.6 to 1.3 times the measured resistivities, and typically 0.85 times."}, "notes": ["Its metals are perfectly ordered here, and a real alloy of them may not be. The resistivity is the ordered model's. Scattering by disorder is left out, and can far outweigh the phonons', so the disordered alloy's may be many times higher.", "The mesh of phonons stands for a supercell 12 Å wide. The electrons' smearing of 0.4 eV, with which the phonons were calculated, can hide a weak charge-density wave. For the sums over the Fermi surface, the phonons and their coupling were interpolated onto a much denser mesh.", "The resistivity that is given without an axis is the inverse of the conductivity's mean over directions, the mean free path is a mean too, and the plasma energy a root mean square.", "In our tests on 19 superconductors, which were without spin–orbit coupling, λ in PBEsol missed the value inferred from experiment by a factor of 1.4 on average.", "It's in PBEsol since we don't run r²SCAN's linear response with spin–orbit coupling."], "caution": "Some of these results are doubtful; see the notes after them.", "values": {"resistivity_300K_microohm_cm": 25, "resistivity_by_axis_300K_microohm_cm": {"a": 29, "c": 20}, "resistivity_rise_300K_percent_per_K": 0.37, "resistivity_77K_microohm_cm": 3.4, "resistivity_of_8nm_wire_along_best_of_three_axes_300K_microohm_cm": 32, "current_weighted_mean_free_path_300K_nm": 5.3, "drude_lifetime_300K_fs": 13, "electronic_thermal_conductivity_by_wiedemann_franz_300K_W_per_m_K": 29, "plasma_energy_eV": 3.9, "plasma_energy_by_axis_eV": {"a": 3.7, "c": 4.2}, "root_mean_square_fermi_speed_1e6_m_per_s": 0.35, "states_of_both_spins_at_fermi_level_per_eV_per_atom": 0.63, "electron_phonon_coupling_lambda": 0.33, "transport_electron_phonon_coupling": 0.34, "phonon_energy_below_which_half_of_the_transport_coupling_lies_meV": 19, "phonon_energy_below_which_half_of_the_resistivity_at_77K_lies_meV": 17}, "structure": {"cell": {"a": 4.145, "c": 5.309}, "sites": [["Ti", "2c", "1/3", "2/3", 0.25], ["Ni", "2d", "1/3", "2/3", 0.75], ["Ir", "2a", 0, 0, 0]], "relaxed_in": "r²SCAN", "starting_structure": "a guess, made by putting other elements into another crystal's structure, and relaxing or resizing it with learned potentials"}, "ground_state": {"method": "r²SCAN", "program": "dft", "energy_above_hull_meV_per_atom": 0, "magnetic_order": "none"}, "notes_on_the_results": {"notes": ["The values aren't for the structure given, but for the one to which it relaxes again in PBEsol without spin–orbit coupling, where its volume is 1.3% smaller.", "In μΩ cm, the resistivity is 1207 times the transport coupling, λ_tr, over the square of the plasma energy in eV, times 0.94 for how fully 300 K excites the phonons, and times 0.98 for the rest: the current favours the states that scatter least, and the bands change within kT of the Fermi level. The rise with temperature and the value at 77 K are by Ziman's formula, which at 77 K lay 10 to 80% above the full Boltzmann equation in our tests.", "The wire is a square one along c, the best of three directions at right angles, whose walls scatter every electron diffusely. Wires in other directions may differ: in our two tests on cubic metals, they gave up to 7% more in NiAl, and about twice as much in ReO₃.", "The mean free path isn't scaled to the converged plasma energy, and its convergence with the mesh for the Fermi surface wasn't checked. With an eighth of the points on the mesh for the Fermi surface, the resistivity comes out 1% higher, and changes by up to 3% along single directions, and the wire's differs by 2%. The full mesh's density of states is within 3% of the converged one. The phonons' own mesh wasn't refined. The phonons were calculated directly at none of the wavevectors that would double the primitive cell, so an instability there could be missed."]}, "run_times": {"this_property": ["PBEsol single point, 2 runs (6 atoms): 6 s (180 k-points) and 13 s (1,440 k-points) on 4 vCPUs (Intel Xeon).", "PBEsol relaxation (6 atoms, 567 k-points, 6 steps): 17 s on 4 vCPUs (Intel Xeon).", "PBEsol+SOC DFPT electron–phonon coupling with its ground state, Boltzmann resistivity and Eliashberg equations (6 atoms, 9×9×9 k-mesh, 3×3×3 q-mesh, 20×20×20 fine k- and q-mesh): 41 min on 60 vCPUs (Intel Xeon).", "Together these used 41 vCPU-hours."]}}